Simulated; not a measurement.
{"formula": "CaTiPt2Zn", "space_group": "I-4m2", "property": "Bader charges", "method": {"name": "r²SCAN, with Bader's analysis of the density", "program": "our DFT code", "known_error": "In our tests on over 100 crystals, our DFT code's and VASP's mean charges of an element differed by 0.01 e in the median, and by about 0.3 e at most, in perchlorates, where our DFT code's match a calculation with all the electrons."}, "notes": ["A Bader charge is not an oxidation state: in a salt it's usually smaller, and in an alloy it also counts how the atoms share the space.", "Our own script averages the atoms' charges, and gives any maximum of the density on a bond between two like atoms of a non-metal or metalloid to those atoms.", "Electrons between the atoms, as in an electride, count as an atom's unless the density has a maximum there.", "The values leave out spin–orbit coupling."], "values": {"mean_charges_e": {"Ca": 1.44, "Ti": 1.48, "Pt": -1.56, "Zn": 0.21}, "mean_basin_volumes_Å3": {"Ca": 13.5, "Ti": 11.0, "Pt": 28.1, "Zn": 14.6}}, "structure": {"cell": {"a": 4.047, "c": 11.634}, "sites": [["Ca", "2a", 0, 0, 0], ["Ti", "2c", 0, 0.5, 0.25], ["Pt", "4e", 0, 0, 0.3862], ["Zn", "2d", 0, 0.5, 0.75]], "relaxed_in": "r²SCAN", "starting_structure": "a calculated one from the Alexandria database"}, "ground_state": {"method": "r²SCAN", "program": "our DFT code", "energy_above_hull_meV_per_atom": 74, "magnetic_order": "none"}, "run_times": {"this_property": ["Our DFT code, r²SCAN single point with Bader charges (5 atoms, 864 k-points): 32 s on 4 vCPUs (Intel Xeon)."]}}